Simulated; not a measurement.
{"formula": "Hg2P3Cl", "space_group": "C2/c", "property": "elastic stiffness", "method": {"name": "r²SCAN, from the stresses under strains of about 1% with the atoms relaxed, at 0 K", "program": "dft", "known_error": "In our tests of r²SCAN on semiconductors and insulators without moments, the bulk modulus was typically 6% from the measured one (167 crystals), and the shear modulus 4%, mostly too high (57)."}, "notes": ["The constants are the independent ones, in Voigt's notation, with x along a and y in the plane of a and b.", "The first three moduli are a polycrystal's, as Hill's means of Reuss's and Voigt's bounds, and they give the sound speeds and the Debye temperature. The hydrostatic bulk modulus is a single crystal's, in the limit of zero pressure. The minimum conductivity is Cahill's estimate of what vibrations alone would carry in the same solid fully disordered, at high temperature, and isn't the crystal's.", "An elastically stable crystal can still have unstable vibrations.", "The values leave out spin–orbit coupling.", "The remaining notes are on the crystal's structure and ground state.", "The gap in r²SCAN is typically 20 to 30% too narrow, by our tests."], "structure": {"cell": {"a": 7.902, "b": 8.888, "c": 7.697, "beta": 97.99}, "sites": [["Hg", "8f", 0.2238, 0.1352, 0.1673], ["P", "4e", 0, 0.306, 0.25], ["P", "8f", 0.117, 0.4426, 0.4736], ["Cl", "4e", 0, 0.8722, 0.25]], "relaxed_in": "r²SCAN", "starting_structure": "a calculated one from the Materials Project"}, "values": {"bulk_modulus_GPa": 56.4, "shear_modulus_GPa": 26.6, "young_modulus_GPa": 69.0, "poisson_ratio": 0.3, "elastically_stable": true, "elastic_constants_GPa": {"C11": 95.3, "C12": 61.3, "C13": 38.4, "C22": 95.4, "C23": 36.8, "C33": 71.6, "C44": 27.5, "C55": 27.6, "C66": 48.6, "C15": -16.5, "C25": -8.9, "C35": -5.5, "C46": -11.5}, "density_g_per_cm3": 6.57, "hydrostatic_bulk_modulus_GPa": 53.3, "bulk_modulus_bounds_GPa": [53.3, 59.5], "shear_modulus_bounds_GPa": [24.1, 29.1], "universal_anisotropy_index": 1.2, "bulk_over_shear_modulus": 2.12, "young_moduli_along_x_y_z_GPa": [48.2, 53.3, 53.5], "linear_compressibilities_along_x_y_z_per_TPa": [5.06, 4.1, 9.63], "longitudinal_sound_speed_km_per_s": 3.74, "transverse_sound_speed_km_per_s": 2.01, "mean_sound_speed_km_per_s": 2.25, "debye_temperature_K": 238, "minimum_lattice_thermal_conductivity_W_per_m_K": 0.55}, "ground_state": {"method": "r²SCAN", "program": "dft", "energy_above_hull_meV_per_atom": 0, "magnetic_order": "none"}, "run_times": {"this_property": ["r²SCAN relaxation in a fixed cell for the elastic constants, 9 runs (12 atoms, 75 k-points): from 9 s (4 steps) to 17 s (6 steps) on 16 vCPUs (AMD EPYC), summing to 2.1 min."]}}